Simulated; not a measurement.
{"formula": "Sr2Mg17", "space_group": "P6_3/mmc", "property": "surface energy and work function", "of": {"face": "(1 0 -1 1)", "terminations": ["2 Mg (out of 3 Mg), with Sr at 0.57 Å beneath it as cut", "Mg (out of 3 Mg), with Sr at 0.57 Å beneath it as cut"]}, "method": {"name": "r²SCAN on a slab", "program": "dft", "known_error": "In our r²SCAN tests, work functions were 0.2 eV too low on average and up to 0.7 (37 faces of 16 crystals), and five elements' mean surface energies within 21% of measurement; compounds' are untested."}, "notes": ["The surface stress is rough: in our test on one face of a metal, it went from 0.8 to 1.9 N/m with the mesh and the thickness.", "The cut shares one plane's atoms unevenly between the two sides, and a face that ends in a whole plane can have very different values.", "The cut breaks 21.6 Mg–Mg (3.04 to 3.30 Å) and 17.4 Sr–Mg (3.63 to 4.09 Å) bonds per nm², for the two new faces together.", "The slab's two sides differ, so its energy and stress are their means, and any pair of numbers is in the order of the terminations.", "The slab is bare and stoichiometric. A learned potential (PET-OMat) chose its cut and starting positions, from which r²SCAN relaxed it, with its middle held. A reconstruction may have been missed, and no other thickness was tried."], "structure": {"cell": {"a": 10.482, "c": 10.283}, "sites": [["Sr", "2b", 0, 0, 0.25], ["Sr", "2c", "1/3", "2/3", 0.25], ["Mg", "4f", "1/3", "2/3", 0.6026], ["Mg", "6g", 0.5, 0, 0], ["Mg", "12j", 0.3683, 0.0389, 0.25], ["Mg", "12k", 0.1656, 0.3312, 0.0201]], "relaxed_in": "r²SCAN", "starting_structure": "a measured one from the Crystallography Open Database", "slab": {"atoms": 76, "thickness_A": 13.6, "surface_cell": {"a": 10.48, "b": 14.68, "gamma": 69.1}}}, "values": {"mean_surface_energy_J_per_m2": 0.76, "work_function_eV": [3.39, 3.37], "mean_tensile_surface_stress_averaged_over_directions_N_per_m": 0.3, "outer_atoms_move_out_from_slab_middle_A": [{"Mg": -0.01}, {"Mg": -0.06}]}, "ground_state": {"method": "r²SCAN", "program": "dft", "energy_above_hull_meV_per_atom": 0, "magnetic_order": "none"}, "notes_on_the_results": {"notes": ["Another cut of this face gives 0.77 J/m², as the mean of its two sides."]}, "run_times": {"this_property": ["The learned potential PET-OMat, first guess at the structure, which DFT may not use (38 atoms): 11 s on 4 vCPUs (AMD EPYC).", "The learned potential PET-OMat, screening and relaxations of candidate slabs, 4 runs: from 93 s (at most 112 atoms, 1 face) to 5.6 min (at most 200 atoms, 8 faces) on 16 vCPUs (AMD EPYC), summing to 12 min.", "r²SCAN relaxation in a fixed cell, 7 runs (16 k-points, cell with vacuum, 4 steps): from 28 s (38 atoms) to 2.2 min (76 atoms) on 16 vCPUs (AMD EPYC), summing to 10 min.", "r²SCAN single point, 10 runs: from 31 s (38 atoms, 36 k-points, cell with vacuum) to 2.2 min (38 atoms, 360 k-points) on 16 vCPUs (AMD EPYC), summing to 15 min.", "Together these used 10 vCPU-hours.", "These runs were for 7 cuts of its faces together."]}}